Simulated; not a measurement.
{"material": "amorphous Ti₀.₉Sn₀.₁O₂ on 3C-SiC", "family": "amorphous insulators on silicon, germanium and other cubic channels", "design": {"channel": "3C-SiC", "host": "Ti", "guest": "Sn", "share": 0.1, "nitrogen": 0}, "what": "one periodic stack of amorphous Ti₀.₉Sn₀.₁O₂ and 3C-SiC(001), with two interfaces", "formula": "Sn3Ti25C60O76Si70", "method": "A stack is periodic, with two abrupt interfaces on 3C-SiC(001), and has no native oxide, interlayer, hydrogen or fixed charge. Both of the channel's faces end in Si. The insulator has just enough extra anions to take the electrons of the faces' cut bonds. The insulator was melted and quenched between the faces by the learned potential PET-MAD, with every mass set to 25 u, under restraints that keep the channel whole, its back bonds free of anions, the anions apart and the film unpolarised. Then r²SCAN relaxed it for up to about eight steps at one k-point, with the channel's inner planes held, and lined up the two sides by the potentials at their atoms. The insulator's edges are medians over 6 cells of the glass alone, which PET-MAD quenched and r²SCAN relaxed. They are from PBE0 with 1/ε∞ of exact exchange, in one snapshot of PET-MAD's zero-point and 300 K vibrations. The channel's edges are HSE06's at r²SCAN's lattice, with the valence edge raised as spin–orbit coupling raises r²SCAN's. The code is our DFT code, but for the channel's lattice and spin–orbit shift and the glass's ε∞, which are VASP's.", "check_against_measurements": {"summary": "This method failed its check, against internal photoemission from one group on 12 channels and photoemission from seven groups on silicon. Between channels, a change in the insulator's conduction edge over the channel's valence edge was 0.68 eV off (root mean square), where 0.5 was allowed and predicting no change gives 0.70. A change of insulator was 0.69 eV off for electrons, against 0.64, and 0.87 for holes, against 0.92. Without silica, both were about twice as far off as predicting no change. Against internal photoemission, the conduction edges of insulators other than silica lay 0.5 eV too low on silicon, on average, and 0.5 eV too high on germanium. Barriers for holes were 0.7 eV too high on average, and Al₂O₃'s and HfO₂'s on silicon 0.9 to 2.3 eV too high. Nine of the alloy channels weren't compared, SiGe among them. The channel's gap, which the barrier for electrons subtracts, is unchecked, as are the density, the permittivity and the bonds.", "properties": {}}, "caveats": ["The potential feels no long-range field, and it sets where the ions near the interface end up, and so the interface's dipole. Melting eight pairs again in r²SCAN moved their mean barriers by up to 0.7 eV, and the standard errors leave that out.", "A stack has a gap if r²SCAN gives it over 0.3 eV at its one k-point. The others are averaged in, and the mean is unsound if they are the majority.", "By our own rule, a cell is partly crystallised if its cations' strongest Bragg peak is over half a perfect crystal's. Glassy ones have 0.15 to 0.4 of it, and some lie between.", "The hybrid's gaps of these glasses can miss those of real films by about 2 eV either way. Silica's is 9.9 eV against a measured 8.9 (Afanas'ev and Stesmans, 2000)."], "this_stack": {"electron_barrier_ev": 0.544, "hole_barrier_ev": 1.925, "r2scan_gap_at_one_k_point_ev": 0.843}, "mean_of_all_stacks": {"electron_barrier_ev": 0.736, "hole_barrier_ev": 1.734, "percent_with_a_gap": 60.0}, "partly_crystallised": false, "strongest_bragg_peak_of_the_cations": 0.427, "mean_atom_of_the_channel_faces": {"bonds_to_insulator_anions": 2.0, "bonds_to_insulator_cations": 0.0, "bonds_along_the_face": 0.0, "share_with_under_four_bonds": 0.0}, "largest_force_left_ev_angstrom": 0.537, "quench_ps": 13.8, "structure_from_learned_potential": {"lattice_angstrom": [[8.708, 4.354, 0.0], [-4.354, 8.708, 0.0], [0.0, 0.0, 29.767]], "sites_fractional": [["Si", 0.97, 0.9788, 0.4449], ["Si", 0.3149, 0.1186, 0.4428], ["Si", 0.2276, 0.4221, 0.4457], ["Si", 0.5182, 0.5053, 0.4338], ["Si", 0.393, 0.8004, 0.4369], ["Si", 0.6808, 0.8949, 0.4351], ["Si", 0.5979, 0.1993, 0.4325], ["Si", 0.8783, 0.2869, 0.4412], ["Si", 0.8063, 0.6011, 0.4359], ["Si", 0.0997, 0.6997, 0.4386], ["C", 0.2514, 0.2607, 0.4053], ["C", 0.3429, 0.9568, 0.4041], ["C", 0.4516, 0.6534, 0.4003], ["C", 0.554, 0.3523, 0.3982], ["C", 0.6446, 0.0467, 0.3987], ["C", 0.7473, 0.7483, 0.4003], ["C", 0.8543, 0.4447, 0.4028], ["C", 0.947, 0.1416, 0.4058], ["C", 0.0438, 0.8489, 0.4032], ["C", 0.1548, 0.551, 0.4032], ["Si", 0.0997, 0.2005, 0.3693], ["Si", 0.1947, 0.903, 0.3673], ["Si", 0.3004, 0.6004, 0.3655], ["Si", 0.3982, 0.3027, 0.3655], ["Si", 0.4934, 0.9996, 0.365], ["Si", 0.5997, 0.7003, 0.3643], ["Si", 0.7047, 0.4003, 0.3645], ["Si", 0.8001, 0.0972, 0.3657], ["Si", 0.8989, 0.7996, 0.3654], ["Si", 0.0048, 0.4972, 0.367], ["C", 0.15, 0.05, 0.3291], ["C", 0.45, 0.15, 0.3291], ["C", 0.35, 0.45, 0.3291], ["C", 0.65, 0.55, 0.3291], ["C", 0.55, 0.85, 0.3291], ["C", 0.85, 0.95, 0.3291], ["C", 0.75, 0.25, 0.3291], ["C", 0.05, 0.35, 0.3291], ["C", 0.95, 0.65, 0.3291], ["C", 0.25, 0.75, 0.3291], ["Si", 0.0, 0.0, 0.2925], ["Si", 0.3, 0.1, 0.2925], ["Si", 0.2, 0.4, 0.2925], ["Si", 0.5, 0.5, 0.2925], ["Si", 0.4, 0.8, 0.2925], ["Si", 0.7, 0.9, 0.2925], ["Si", 0.6, 0.2, 0.2925], ["Si", 0.9, 0.3, 0.2925], ["Si", 0.8, 0.6, 0.2925], ["Si", 0.1, 0.7, 0.2925], ["C", 0.25, 0.25, 0.256], ["C", 0.35, 0.95, 0.256], ["C", 0.45, 0.65, 0.256], ["C", 0.55, 0.35, 0.256], ["C", 0.65, 0.05, 0.256], ["C", 0.75, 0.75, 0.256], ["C", 0.85, 0.45, 0.256], ["C", 0.95, 0.15, 0.256], ["C", 0.05, 0.85, 0.256], ["C", 0.15, 0.55, 0.256], ["Si", 0.1, 0.2, 0.2194], ["Si", 0.2, 0.9, 0.2194], ["Si", 0.3, 0.6, 0.2194], ["Si", 0.4, 0.3, 0.2194], ["Si", 0.5, 1.0, 0.2194], ["Si", 0.6, 0.7, 0.2194], ["Si", 0.7, 0.4, 0.2194], ["Si", 0.8, 0.1, 0.2194], ["Si", 0.9, 0.8, 0.2194], ["Si", 1.0, 0.5, 0.2194], ["C", 0.15, 0.05, 0.1828], ["C", 0.45, 0.15, 0.1828], ["C", 0.35, 0.45, 0.1828], ["C", 0.65, 0.55, 0.1828], ["C", 0.55, 0.85, 0.1828], ["C", 0.85, 0.95, 0.1828], ["C", 0.75, 0.25, 0.1828], ["C", 0.05, 0.35, 0.1828], ["C", 0.95, 0.65, 0.1828], ["C", 0.25, 0.75, 0.1828], ["Si", 0.0, 0.0, 0.1463], ["Si", 0.3, 0.1, 0.1463], ["Si", 0.2, 0.4, 0.1463], ["Si", 0.5, 0.5, 0.1463], ["Si", 0.4, 0.8, 0.1463], ["Si", 0.7, 0.9, 0.1463], ["Si", 0.6, 0.2, 0.1463], ["Si", 0.9, 0.3, 0.1463], ["Si", 0.8, 0.6, 0.1463], ["Si", 0.1, 0.7, 0.1463], ["C", 0.25, 0.25, 0.1097], ["C", 0.35, 0.95, 0.1097], ["C", 0.45, 0.65, 0.1097], ["C", 0.55, 0.35, 0.1097], ["C", 0.65, 0.05, 0.1097], ["C", 0.75, 0.75, 0.1097], ["C", 0.85, 0.45, 0.1097], ["C", 0.95, 0.15, 0.1097], ["C", 0.05, 0.85, 0.1097], ["C", 0.15, 0.55, 0.1097], ["Si", 0.1019, 0.2033, 0.0711], ["Si", 0.201, 0.9009, 0.0749], ["Si", 0.3008, 0.5947, 0.0719], ["Si", 0.3961, 0.3016, 0.0695], ["Si", 0.4976, 0.0006, 0.0739], ["Si", 0.6015, 0.6971, 0.0729], ["Si", 0.7021, 0.4018, 0.0712], ["Si", 0.7997, 0.1014, 0.0744], ["Si", 0.8983, 0.803, 0.075], ["Si", 0.9967, 0.5014, 0.0713], ["C", 0.1532, 0.0478, 0.0371], ["C", 0.4435, 0.1447, 0.035], ["C", 0.35, 0.4508, 0.0294], ["C", 0.6564, 0.5526, 0.0323], ["C", 0.5499, 0.8499, 0.0392], ["C", 0.8482, 0.9518, 0.039], ["C", 0.7499, 0.2462, 0.0365], ["C", 0.0457, 0.3541, 0.0303], ["C", 0.9477, 0.6596, 0.0381], ["C", 0.2487, 0.7505, 0.0404], ["Si", 0.0024, 0.9908, 0.0041], ["Si", 0.3018, 0.0718, 0.9966], ["Si", 0.1866, 0.4323, 0.991], ["Si", 0.5204, 0.4998, 0.9887], ["Si", 0.4004, 0.7906, 0.0059], ["Si", 0.6936, 0.9138, 0.0036], ["Si", 0.5966, 0.1959, 0.0015], ["Si", 0.8992, 0.2682, 0.9965], ["Si", 0.8, 0.638, 0.998], ["Si", 0.0974, 0.7158, 0.0041], ["O", 0.0699, 0.5979, 0.7136], ["O", 0.6459, 0.0525, 0.9754], ["Ti", 0.8774, 0.0728, 0.8453], ["O", 0.0831, 0.084, 0.7928], ["Ti", 0.6863, 0.2518, 0.7208], ["Sn", 0.5214, 0.009, 0.8675], ["O", 0.6719, 0.0171, 0.6001], ["Ti", 0.4981, 0.379, 0.8655], ["O", 0.0497, 0.8536, 0.976], ["O", 0.0011, 0.4436, 0.7825], ["O", 0.6135, 0.5368, 0.9376], ["Ti", 0.8237, 0.455, 0.8109], ["O", 0.4645, 0.3938, 0.8084], ["O", 0.187, 0.2987, 0.8536], ["O", 0.8264, 0.3155, 0.95], ["O", 0.9652, 0.2992, 0.4852], ["O", 0.4944, 0.5695, 0.6893], ["O", 0.3038, 0.5405, 0.7571], ["O", 0.2291, 0.5209, 0.6456], ["O", 0.2191, 0.2544, 0.6564], ["Ti", 0.8424, 0.978, 0.7328], ["O", 0.544, 0.3302, 0.9741], ["O", 0.8754, 0.5758, 0.9548], ["O", 0.7865, 0.771, 0.5755], ["O", 0.0515, 0.958, 0.4906], ["O", 0.4804, 0.3082, 0.7223], ["O", 0.4571, 0.201, 0.8811], ["O", 0.3782, 0.5139, 0.8896], ["O", 0.4795, 0.8525, 0.9069], ["Sn", 0.5284, 0.5063, 0.557], ["O", 0.8214, 0.6357, 0.8104], ["O", 0.6604, 0.5528, 0.4606], ["Sn", 0.3252, 0.199, 0.6014], ["O", 0.7169, 0.4912, 0.5976], ["O", 0.949, 0.6516, 0.4621], ["O", 0.3008, 0.0094, 0.8481], ["O", 0.954, 0.4011, 0.6511], ["O", 0.8802, 0.2434, 0.8196], ["Ti", 0.0763, 0.7706, 0.6852], ["O", 0.1761, 0.7926, 0.7776], ["O", 0.7453, 0.8135, 0.7385], ["O", 0.5732, 0.6535, 0.763], ["O", 0.2254, 0.1326, 0.4864], ["O", 0.6905, 0.4073, 0.8618], ["O", 0.1546, 0.4554, 0.4927], ["O", 0.4688, 0.1537, 0.4622], ["O", 0.432, 0.6529, 0.5968], ["O", 0.6461, 0.0748, 0.7264], ["O", 0.9589, 0.124, 0.9756], ["O", 0.3525, 0.923, 0.9783], ["Ti", 0.0302, 0.385, 0.5377], ["O", 0.1651, 0.59, 0.8396], ["O", 0.1656, 0.2995, 0.7315], ["Ti", 0.6404, 0.7039, 0.6978], ["O", 0.5508, 0.8395, 0.6668], ["O", 0.2716, 0.0224, 0.5718], ["Ti", 0.2071, 0.1376, 0.8881], ["O", 0.9522, 0.4605, 0.8767], ["Ti", 0.2275, 0.9686, 0.7901], ["Ti", 0.1262, 0.0686, 0.5385], ["O", 0.2495, 0.7952, 0.6691], ["Ti", 0.8007, 0.4574, 0.9139], ["O", 0.5991, 0.6759, 0.8538], ["Ti", 0.1485, 0.4555, 0.8821], ["Ti", 0.3344, 0.1947, 0.7062], ["O", 0.556, 0.9104, 0.8106], ["O", 0.1751, 0.3715, 0.9403], ["Ti", 0.1453, 0.604, 0.7793], ["O", 0.0116, 0.9175, 0.7174], ["O", 0.8763, 0.2816, 0.5674], ["Ti", 0.3662, 0.6535, 0.6505], ["O", 0.4659, 0.3243, 0.5835], ["O", 0.9787, 0.7765, 0.6323], ["O", 0.7394, 0.7808, 0.9746], ["O", 0.0392, 0.0701, 0.8835], ["O", 0.4314, 0.1108, 0.6571], ["O", 0.7278, 0.2456, 0.4617], ["O", 0.6946, 0.2431, 0.6599], ["Ti", 0.6773, 0.7727, 0.8], ["O", 0.8824, 0.1898, 0.7324], ["Ti", 0.6116, 0.0205, 0.6564], ["Ti", 0.4815, 0.4873, 0.7542], ["O", 0.1502, 0.258, 0.5624], ["Ti", 0.8479, 0.9297, 0.6056], ["Ti", 0.8052, 0.3376, 0.617], ["O", 0.7223, 0.0574, 0.876], ["Ti", 0.8598, 0.6348, 0.6057], ["O", 0.9762, 0.0189, 0.5763], ["O", 0.2613, 0.132, 0.9481], ["O", 0.44, 0.6589, 0.9741], ["O", 0.3867, 0.4561, 0.4623], ["O", 0.9796, 0.5408, 0.5671], ["O", 0.1491, 0.5906, 0.9733], ["Ti", 0.502, 0.6676, 0.9025], ["O", 0.3193, 0.051, 0.7448], ["O", 0.8058, 0.9741, 0.6677], ["O", 0.7735, 0.6382, 0.6655], ["O", 0.2497, 0.7476, 0.4625], ["Ti", 0.1161, 0.4212, 0.679], ["O", 0.8361, 0.9506, 0.7998], ["Ti", 0.0175, 0.2507, 0.7711], ["O", 0.8132, 0.9429, 0.4633], ["O", 0.7074, 0.4058, 0.7615], ["O", 0.5392, 0.847, 0.4621]]}, "structure_after_r2scan": {"lattice_angstrom": [[8.708, 4.354, 0.0], [-4.354, 8.708, 0.0], [0.0, 0.0, 29.767]], "sites_fractional": [["Si", 0.9717, 0.9761, 0.445], ["Si", 0.3177, 0.1165, 0.4407], ["Si", 0.2342, 0.4211, 0.4454], ["Si", 0.5197, 0.5057, 0.4347], ["Si", 0.3948, 0.8005, 0.4372], ["Si", 0.682, 0.8951, 0.4357], ["Si", 0.5982, 0.1989, 0.4332], ["Si", 0.8783, 0.2853, 0.4422], ["Si", 0.8065, 0.6005, 0.4377], ["Si", 0.1009, 0.7009, 0.4388], ["C", 0.2545, 0.2618, 0.4054], ["C", 0.3447, 0.9557, 0.4039], ["C", 0.4527, 0.6525, 0.4012], ["C", 0.5546, 0.353, 0.3993], ["C", 0.6456, 0.0468, 0.3995], ["C", 0.7474, 0.7467, 0.4016], ["C", 0.8542, 0.4445, 0.4045], ["C", 0.9489, 0.1416, 0.4072], ["C", 0.0445, 0.8482, 0.4033], ["C", 0.1565, 0.5502, 0.4045], ["Si", 0.1005, 0.201, 0.3693], ["Si", 0.1957, 0.9025, 0.3671], ["Si", 0.3013, 0.6003, 0.3656], ["Si", 0.4002, 0.3035, 0.3653], ["Si", 0.4953, 0.9997, 0.365], ["Si", 0.6003, 0.7001, 0.3646], ["Si", 0.7049, 0.4002, 0.3649], ["Si", 0.8008, 0.0972, 0.3661], ["Si", 0.8985, 0.799, 0.3656], ["Si", 0.0047, 0.4971, 0.3675], ["C", 0.15, 0.05, 0.3291], ["C", 0.45, 0.15, 0.3291], ["C", 0.35, 0.45, 0.3291], ["C", 0.65, 0.55, 0.3291], ["C", 0.55, 0.85, 0.3291], ["C", 0.85, 0.95, 0.3291], ["C", 0.75, 0.25, 0.3291], ["C", 0.05, 0.35, 0.3291], ["C", 0.95, 0.65, 0.3291], ["C", 0.25, 0.75, 0.3291], ["Si", 0.0, 0.0, 0.2925], ["Si", 0.3, 0.1, 0.2925], ["Si", 0.2, 0.4, 0.2925], ["Si", 0.5, 0.5, 0.2925], ["Si", 0.4, 0.8, 0.2925], ["Si", 0.7, 0.9, 0.2925], ["Si", 0.6, 0.2, 0.2925], ["Si", 0.9, 0.3, 0.2925], ["Si", 0.8, 0.6, 0.2925], ["Si", 0.1, 0.7, 0.2925], ["C", 0.25, 0.25, 0.256], ["C", 0.35, 0.95, 0.256], ["C", 0.45, 0.65, 0.256], ["C", 0.55, 0.35, 0.256], ["C", 0.65, 0.05, 0.256], ["C", 0.75, 0.75, 0.256], ["C", 0.85, 0.45, 0.256], ["C", 0.95, 0.15, 0.256], ["C", 0.05, 0.85, 0.256], ["C", 0.15, 0.55, 0.256], ["Si", 0.1, 0.2, 0.2194], ["Si", 0.2, 0.9, 0.2194], ["Si", 0.3, 0.6, 0.2194], ["Si", 0.4, 0.3, 0.2194], ["Si", 0.5, 1.0, 0.2194], ["Si", 0.6, 0.7, 0.2194], ["Si", 0.7, 0.4, 0.2194], ["Si", 0.8, 0.1, 0.2194], ["Si", 0.9, 0.8, 0.2194], ["Si", 1.0, 0.5, 0.2194], ["C", 0.15, 0.05, 0.1828], ["C", 0.45, 0.15, 0.1828], ["C", 0.35, 0.45, 0.1828], ["C", 0.65, 0.55, 0.1828], ["C", 0.55, 0.85, 0.1828], ["C", 0.85, 0.95, 0.1828], ["C", 0.75, 0.25, 0.1828], ["C", 0.05, 0.35, 0.1828], ["C", 0.95, 0.65, 0.1828], ["C", 0.25, 0.75, 0.1828], ["Si", 0.0, 0.0, 0.1463], ["Si", 0.3, 0.1, 0.1463], ["Si", 0.2, 0.4, 0.1463], ["Si", 0.5, 0.5, 0.1463], ["Si", 0.4, 0.8, 0.1463], ["Si", 0.7, 0.9, 0.1463], ["Si", 0.6, 0.2, 0.1463], ["Si", 0.9, 0.3, 0.1463], ["Si", 0.8, 0.6, 0.1463], ["Si", 0.1, 0.7, 0.1463], ["C", 0.25, 0.25, 0.1097], ["C", 0.35, 0.95, 0.1097], ["C", 0.45, 0.65, 0.1097], ["C", 0.55, 0.35, 0.1097], ["C", 0.65, 0.05, 0.1097], ["C", 0.75, 0.75, 0.1097], ["C", 0.85, 0.45, 0.1097], ["C", 0.95, 0.15, 0.1097], ["C", 0.05, 0.85, 0.1097], ["C", 0.15, 0.55, 0.1097], ["Si", 0.1028, 0.2015, 0.071], ["Si", 0.2026, 0.9002, 0.0745], ["Si", 0.2995, 0.597, 0.0734], ["Si", 0.3962, 0.2983, 0.0709], ["Si", 0.4978, 0.9992, 0.0733], ["Si", 0.6028, 0.6981, 0.0731], ["Si", 0.7035, 0.4006, 0.0717], ["Si", 0.7998, 0.1008, 0.0742], ["Si", 0.8982, 0.8028, 0.075], ["Si", 0.9972, 0.5013, 0.0716], ["C", 0.1556, 0.0465, 0.0363], ["C", 0.4438, 0.1448, 0.0339], ["C", 0.3473, 0.4497, 0.0332], ["C", 0.6578, 0.5512, 0.0329], ["C", 0.5509, 0.8484, 0.0385], ["C", 0.8485, 0.9514, 0.0388], ["C", 0.7506, 0.2468, 0.0363], ["C", 0.0474, 0.3533, 0.0306], ["C", 0.9476, 0.6586, 0.0385], ["C", 0.2521, 0.7497, 0.0398], ["Si", 0.0028, 0.9903, 0.0043], ["Si", 0.3045, 0.0662, 0.9955], ["Si", 0.1899, 0.4323, 0.9934], ["Si", 0.5057, 0.4947, 0.9989], ["Si", 0.4048, 0.7847, 0.0043], ["Si", 0.6951, 0.9128, 0.0033], ["Si", 0.5978, 0.1985, 0.0014], ["Si", 0.9015, 0.2681, 0.9973], ["Si", 0.8027, 0.6359, 0.9977], ["Si", 0.0978, 0.7152, 0.0051], ["O", 0.1062, 0.585, 0.7159], ["O", 0.6475, 0.0539, 0.9756], ["Ti", 0.9161, 0.0369, 0.8378], ["O", 0.1247, 0.0596, 0.7872], ["Ti", 0.7298, 0.2398, 0.7162], ["Sn", 0.5618, 0.9908, 0.8638], ["O", 0.669, 0.034, 0.5967], ["Ti", 0.5486, 0.3639, 0.8713], ["O", 0.0503, 0.8521, 0.9766], ["O", 0.0443, 0.4131, 0.78], ["O", 0.6478, 0.5282, 0.9235], ["Ti", 0.8684, 0.4345, 0.8096], ["O", 0.5051, 0.3707, 0.8125], ["O", 0.2157, 0.2679, 0.8582], ["O", 0.8345, 0.3208, 0.9505], ["O", 0.9582, 0.2935, 0.4893], ["O", 0.5146, 0.5579, 0.6734], ["O", 0.3424, 0.5076, 0.7551], ["O", 0.2439, 0.561, 0.6447], ["O", 0.2934, 0.2889, 0.6502], ["Ti", 0.8739, 0.9484, 0.7244], ["O", 0.5449, 0.342, 0.9753], ["O", 0.8878, 0.5806, 0.9546], ["O", 0.8143, 0.791, 0.57], ["O", 0.0528, 0.944, 0.4914], ["O", 0.518, 0.2911, 0.7213], ["O", 0.5162, 0.1834, 0.8831], ["O", 0.4095, 0.4941, 0.8873], ["O", 0.5155, 0.8385, 0.9043], ["Sn", 0.5449, 0.4789, 0.5618], ["O", 0.8543, 0.6143, 0.8039], ["O", 0.6593, 0.5517, 0.4651], ["Sn", 0.35, 0.1797, 0.596], ["O", 0.7326, 0.4939, 0.5793], ["O", 0.9512, 0.6496, 0.4636], ["O", 0.3445, 0.9964, 0.8445], ["O", 0.0092, 0.3764, 0.6563], ["O", 0.9214, 0.2114, 0.8151], ["Ti", 0.1293, 0.7405, 0.6784], ["O", 0.2297, 0.775, 0.7755], ["O", 0.759, 0.794, 0.7277], ["O", 0.6083, 0.6202, 0.7529], ["O", 0.2203, 0.1253, 0.4831], ["O", 0.7382, 0.3876, 0.8576], ["O", 0.1607, 0.4421, 0.4941], ["O", 0.4677, 0.1539, 0.4628], ["O", 0.442, 0.6377, 0.5794], ["O", 0.673, 0.0594, 0.7127], ["O", 0.9613, 0.1244, 0.9757], ["O", 0.3571, 0.9167, 0.976], ["Ti", 0.0501, 0.3631, 0.5371], ["O", 0.2, 0.5677, 0.8372], ["O", 0.2023, 0.2698, 0.7252], ["Ti", 0.6663, 0.669, 0.6892], ["O", 0.5744, 0.8045, 0.6559], ["O", 0.3054, 0.0028, 0.5667], ["Ti", 0.2299, 0.1006, 0.8855], ["O", 0.9906, 0.4492, 0.8752], ["Ti", 0.2762, 0.9518, 0.7859], ["Ti", 0.1494, 0.0442, 0.5352], ["O", 0.2989, 0.8059, 0.6671], ["Ti", 0.8328, 0.4593, 0.9122], ["O", 0.6256, 0.6637, 0.8449], ["Ti", 0.1857, 0.4349, 0.8824], ["Ti", 0.3712, 0.1856, 0.7028], ["O", 0.5922, 0.8958, 0.8049], ["O", 0.2011, 0.3751, 0.9424], ["Ti", 0.189, 0.5863, 0.7777], ["O", 0.0364, 0.8788, 0.7098], ["O", 0.8973, 0.2546, 0.5762], ["Ti", 0.4007, 0.6673, 0.6404], ["O", 0.487, 0.2925, 0.5642], ["O", 0.0297, 0.7449, 0.6268], ["O", 0.7396, 0.7776, 0.9748], ["O", 0.0678, 0.0211, 0.8774], ["O", 0.4511, 0.0918, 0.6514], ["O", 0.7273, 0.2455, 0.4631], ["O", 0.7371, 0.2895, 0.6591], ["Ti", 0.7057, 0.7499, 0.7926], ["O", 0.914, 0.1563, 0.7271], ["Ti", 0.6237, 0.9904, 0.6535], ["Ti", 0.5201, 0.4498, 0.7591], ["O", 0.1728, 0.2392, 0.5616], ["Ti", 0.847, 0.9612, 0.5946], ["Ti", 0.8537, 0.3687, 0.6159], ["O", 0.7655, 0.022, 0.8703], ["Ti", 0.8917, 0.6532, 0.6001], ["O", 0.0121, 0.0166, 0.5775], ["O", 0.2668, 0.1256, 0.9456], ["O", 0.452, 0.6447, 0.974], ["O", 0.3921, 0.4593, 0.4664], ["O", 0.9887, 0.5041, 0.5756], ["O", 0.1516, 0.5885, 0.9757], ["Ti", 0.5325, 0.6525, 0.8959], ["O", 0.3634, 0.0374, 0.7402], ["O", 0.8264, 0.9471, 0.656], ["O", 0.8039, 0.6013, 0.6542], ["O", 0.2513, 0.7485, 0.4632], ["Ti", 0.1653, 0.4201, 0.6791], ["O", 0.8686, 0.9193, 0.7898], ["Ti", 0.0503, 0.2232, 0.7658], ["O", 0.8149, 0.9422, 0.4645], ["O", 0.7462, 0.3767, 0.7605], ["O", 0.5403, 0.8469, 0.463]]}, "definitions": "The barrier for holes is the channel's valence edge less the insulator's, and that for electrons is the insulator's conduction edge less the channel's. By our own rule, the glass's valence edge passes over one filled level for every 20 anions, which in oxides usually puts it 0.2 to 0.7 eV under the highest, and with nitrogen can put it further. Its conduction edge passes over up to as many empty levels that are spread over fewer than ten atoms.", "run_times": ["r²SCAN and HSE06 on the channel's crystal in our DFT code (8 atoms): 9 s on 16 vCPUs (AMD EPYC).", "melt, quench and vibrations of the glass with PET-MAD, 6 runs (105 atoms): 926 to 996 s each on 4 vCPUs (Intel Xeon).", "r²SCAN relaxation of the glass in our DFT code, 6 runs (105 atoms): 192 to 433 s each on 16 vCPUs (AMD EPYC).", "levels of the glass in our DFT code, once with HSE06 and twice with dielectric-dependent PBE0, 6 runs (105 atoms): 382 to 717 s each on 16 vCPUs (AMD EPYC, Intel Xeon).", "melt and quench of the insulator on the channel with PET-MAD, 10 runs (234 atoms): 547 to 1,617 s each on 16 vCPUs (AMD EPYC, Intel Xeon).", "r²SCAN relaxation of the stack in our DFT code, 10 runs (234 atoms): 91 to 349 s each on 16 vCPUs (AMD EPYC, Intel Xeon)."]}